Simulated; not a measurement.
{"formula": "ScCrO4", "space_group": "C222_1", "property": "orbital make-up of the electronic states", "method": {"name": "r²SCAN+U (U = 1 eV on Cr), with Löwdin's projections of the states", "program": "our DFT code", "known_error": "In our tests on eleven compounds of Cr to Ni, VASP's U, which acts on other orbitals than our DFT code's, gave the d states 1 to 9 points more of the valence edge, in one made the lowest empty state another band's, and moved the d states' centre up by up to 0.4 eV and the anion's p down by up to 0.6 in the five where those were compared, while another choice of orbitals often changes a share by 10 to 60% of itself."}, "notes": ["Our DFT code projects the states on free atoms' orbitals, made orthogonal by Löwdin's method, and our own script averages over energy, so counts and shares are approximate.", "A shell's centre is the mean energy of the middle 80% of its filled states, over all its element's atoms, and its marks are the means around their 10% and 90% points. Its count includes its share of the bonds, so a formally empty shell has one too.", "What a shell has below the lowest energy that is counted, as in the 2s bands of N, O and F, is left out, so its count can be short.", "Energies are from the valence-band top, and states are counted down to −12 eV. A shell may have gaps between its marks, so its centre is a mean and needn't be a level. Weight in a distant band can pull a mark far out, and the centre too.", "The U lowers the filled states of the shell that it acts on and raises the empty ones, so these figures depend on its size.", "The shares of the highest filled and the lowest empty state are means over any states that are degenerate with them. Those within 0.3 eV can differ, since a flatter band nearby can outweigh that state.", "The rest of the states lies in shells that aren't named, such as most elements' outer s, or in no orbital, as between the atoms. Most metals' empty p shells aren't projected on, so their neighbours' counts and shares take in part of that weight.", "The d shell of Sc is wide enough to take in part of the neighbours' states, so its weight in the filled states can be too high.", "The remaining notes are on the crystal's structure and ground state.", "r²SCAN+U can choose the wrong magnetic order, or give one to a crystal that really has none.", "With a U, an order of the d orbitals can distort a crystal far more than it really does."], "caution": "The crystal's structure or ground state is in some doubt; see the notes after the results.", "structure": {"cell": {"a": 5.645, "b": 8.278, "c": 6.522}, "sites": [["Sc", "4a", 0.0019, 0, 0], ["Cr", "4b", 0, 0.3612, 0.25], ["O", "8c", 0.0029, 0.2524, 0.0388], ["O", "8c", 0.2391, 0.0232, 0.7479]], "relaxed_in": "r²SCAN+U (U = 1 eV on Cr)", "starting_structure": "a calculated one from the Alexandria database"}, "values": {"filled_shells": {"Sc 3d": {"electrons_per_atom": 1.1, "centre_eV": -4.7, "lower_mark_eV": -6.0, "upper_mark_eV": -2.4}, "Cr 3d": {"electrons_per_atom": 3.9, "centre_eV": -5.03, "lower_mark_eV": -6.1, "upper_mark_eV": -1.3}, "O 2p": {"electrons_per_atom": 4.8, "centre_eV": -4.18, "lower_mark_eV": -5.9, "upper_mark_eV": -2.6}}, "shares_within_0.3_eV_of_the_valence_band_top_percent": {"O 2p": 46, "Cr 3d": 45, "Sc 3d": 5, "the rest": 4}, "shares_within_0.3_eV_of_the_conduction_band_bottom_percent": {"Cr 3d": 55, "O 2p": 35, "Sc 3d": 6, "the rest": 5}, "shares_of_the_highest_filled_state_percent": {"Cr 3d": 46, "O 2p": 45, "Sc 3d": 5, "the rest": 4}, "shares_of_the_lowest_empty_state_percent": {"Cr 3d": 60, "O 2p": 27, "Sc 3d": 11, "the rest": 3}, "other_spins_edge_below_the_valence_band_top_eV": 2.11, "other_spins_edge_above_the_conduction_band_bottom_eV": 1.05, "top_and_bottom_have_opposite_spins": false}, "ground_state": {"method": "r²SCAN+U", "program": "our DFT code", "energy_above_hull_meV_per_atom": 85, "magnetic_order": "ferromagnetic", "kind_of_order_is_decided_in_this_method": false}, "notes_on_the_results": {"notes": ["The remaining notes are on the crystal's structure and ground state.", "The crystal's structure is within 0.1 Å of space group Cmcm.", "The crystal's relaxation began in space group Cmcm with 12 atoms in the primitive cell, and didn't keep that symmetry.", "Another structure of this formula, one built by analogy with a form of ScVO₄, in space group I4_1/amd, lies 27 meV per atom below the crystal.", "The magnetic order is undecided, since the lowest states are too close to rank with confidence.", "The gap depends on the order: in r²SCAN+U and on the same k-points, another state, with opposed spins and no net moment, has a gap that is 0.21 eV wider.", "The electrons with a U may settle in several states, and this is the lowest that a search found in this cell.", "In our tests on oxides of tetravalent or pentavalent Cr, so narrow a gap in r²SCAN with a U was typically a quarter of HSE06's. So it may be several times too narrow, though the only one that we could set against measurement was too wide."]}, "run_times": {"this_property": ["Our DFT code, r²SCAN+U single point with density of states (12 atoms, 245 k-points, 1,296-point k-mesh for the density of states, spin-polarised): 58 s on 16 vCPUs (AMD EPYC)."]}}